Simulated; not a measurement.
{"film": "hydrogenated amorphous carbon (a-C:H) with 36% H", "guest": "Ba", "method": "Plane-wave PAW DFT in our DFT code, at Γ, in fixed periodic cells with one added atom of the guest. Many starts were proposed by a learned potential, and r²SCAN found every structure here, with a cutoff of 330 eV, coarse grids and a held total spin. Energies are single points at those structures, with a free spin and the program's search for lower electronic states, in r²SCAN, r²SCAN+rVV10 and PBEsol at 570 eV, and in HSE06 and DD-PBE0 at 510 eV. (The cutoffs are smooth, and the program's warnings quote their upper ends, 10% higher.) Another method may prefer another site, spin or path than r²SCAN's. DD-PBE0 is PBE0 with 1/ε∞ of exact exchange, here 0.27. A full shell with a wide gap was tested for a magnetic state only in r²SCAN. There is no spin–orbit coupling, and no thermal or zero-point term. A cell's highest filled and lowest empty Kohn–Sham levels are given where they lie at the guest, shifted for its images, which can put them outside the gap.", "cells": "The film is modelled by 5 periodic cells, with no surface, which were chosen from 12 for a low energy and a wide gap. Each was built from chosen groups, with no dangling bond, by Wooten, Winer and Weaire's bond switching on our own rough springs, at a chosen 1.75 g/cm³, so its chemistry is assumed, and a deposited film has more defects. The learned potential PET-MAD-S 1.6 then relaxed each, with or without a brief anneal, and kept whichever of 20 or more local disturbances lowered it, and r²SCAN+rVV10 relaxed it to zero stress. This record uses 2 of them.", "check_against_measurements": "We found no measured energy of solution or charge level to check these against. Ten ions' bonds in silica, two silicate glasses and As₂Se₃ were a mean of 3.7% from those in X-ray absorption, and mostly too long, which missed our mark of 3%. The measured ions have compensating charges nearby, which these lack, and six are in a glass of another composition.", "known_errors": "Cells scatter by a median 0.14 eV, and in 10 trials another seed's first search moved the stablest energy by a mean of 0.15 eV (each about 6% of a typical one), and at worst by 0.65 eV. In cells four times as large, 9 energies at charge +1 moved by a mean of 0.02 eV (about 1%), 16 at +2 by 0.10 eV (2%), and 10 at higher charges by 0.25 eV (5%), and at worst by 0.53 eV. About a tenth of charged sites have a potential that is centred away from the guest, and can be further off. VASP's r²SCAN, at the same structures, differed from 21 energies of solution by a mean of 0.04 eV (1.5%). A search twice as hard found a site over 0.1 eV lower for 16 of 81 charges, and ended that much higher for 3. Real films have rarer and deeper sites, and other defects, than a few small cells do, and their density may differ.", "film_alone": {"atoms_in_a_cell": {"C": 96, "H": 54}, "density_g_per_cm3": 1.75, "r²SCAN_permittivity_at_Γ_as_a_median_of_three_cells": {"static": 3.82, "optical": 3.73}, "gap_at_Γ_eV": {"r²SCAN": 2.42, "r²SCAN+rVV10": 2.41, "PBEsol": 2.22, "HSE06": 3.15, "DD-PBE0": 4.03}}, "definitions": "An energy of solution is that of moving one atom from its own crystal (bcc Ba, relaxed in each semilocal method on a dense mesh), or from the vacuum, to the lowest site found in a cell. Any electrons go to or from the middle of that method's gap. A real contact sets another Fermi level, and each eV higher adds the charge × 1 eV, so a negative energy needn't mean that the metal dissolves. A charge is the whole cell's, and needn't be the guest's oxidation state. Its images are corrected by Kumagai and Oba's scheme. Charges from 0 to +2 were tried. A learned potential relaxed over 100 starts in a cell, in its voids and its bonds, and at each charge r²SCAN relaxed the lowest few and some others. The guest replaces no atom, so a slow reaction with the film could end lower. A charge has values only if r²SCAN leaves no loose electron, hole or spin in the film in at least half of the cells, though the film's own bonds may take up or give a pair of electrons. A level under 0 or over the gap lies in a band. Two of the film's atoms count as bonded up to 0.33 Å over their covalent radii's sum, unless both are Si, Ge, B or P and they share two or more N, O or C neighbours. A bond is listed as broken or made only if their distance also changes by over 0.5 Å, and a metal's contacts with metals, Si or Ge aren't listed.", "stablest_charge_at_mid-gap": {"r²SCAN": "+1", "r²SCAN+rVV10": "0", "PBEsol": "0", "HSE06": "+1", "DD-PBE0": "+1"}, "its_mean_energy_of_solution_eV": {"from_its_crystal": {"r²SCAN": -0.12, "r²SCAN+rVV10": -0.42, "PBEsol": -0.01}, "from_the_free_atom": {"r²SCAN": -2.13, "r²SCAN+rVV10": -2.62, "PBEsol": -2.13, "HSE06": -1.45, "DD-PBE0": -1.46}}, "references'_moments_μB": {"an_atom_of_its_crystal": {"r²SCAN": 0.0, "r²SCAN+rVV10": 0.1, "PBEsol": 0.0}}, "mean_charge_levels_over_the_valence_edge_eV": {"r²SCAN": {"+2/+1": 0.18, "+1/0": 1.23}, "r²SCAN+rVV10": {"+2/+1": 0.17, "+1/0": 1.19}, "PBEsol": {"+2/+1": 0.07, "+1/0": 1.03}, "HSE06": {"+2/+1": 0.58, "+1/0": 1.59}, "DD-PBE0": {"+2/+1": 1.03, "+1/0": 2.04}}, "methods_agree_on": {"the_stablest_charge": false, "the_sign_from_its_crystal": true, "the_sign_from_the_free_atom": true}, "by_charge": {"0": {"mean_from_its_crystal_eV": {"r²SCAN": -0.1, "r²SCAN+rVV10": -0.42, "PBEsol": -0.01}, "mean_from_the_free_atom_eV": {"r²SCAN": -2.11, "r²SCAN+rVV10": -2.62, "PBEsol": -2.13, "HSE06": -1.43, "DD-PBE0": -1.43}, "r²SCAN_lowest_sites": {"cell 1": {"from_its_crystal_eV": 0.36, "film's_bonds_changed": {"broken": {"C–H": 1}, "made": {"C–H": 1}}, "neighbours_Å": "H 2.60, H 2.67, C 2.70, H 2.72, C 2.75, C 2.78, H 2.80, H 2.96, H 3.05", "guest's_Bader_charge_e": 1.29, "cell's_moment_μB": 0, "highest_filled_level": {"over_the_film's_valence_edge_eV": 1.87, "share_on_the_guest": 0.1}, "atoms_within_3.6_Å_of_the_guest_xyz": "H -1.19 2.32 0.06; H -1.12 1.47 -1.92; C -2.03 0.89 1.53; H -1.62 -1.41 -1.67; C -2.27 -0.53 1.45; C 0.29 1.29 2.44; H -0.17 -1.85 2.09; H 0.63 2.09 1.77; C 1.02 0.16 2.74; C -2.19 1.92 0.44; H 0.35 -2.89 0.55; C -2.12 1.03 -1.89; H 2.51 -1.50 0.87; H 1.05 -0.56 -2.83; H -0.52 -1.02 -2.97; H 0.46 1.22 -2.95; C -2.83 1.34 -0.80; C -1.55 -1.24 -2.75; C 2.39 -0.24 2.59; H 2.57 0.20 -2.43; C -0.60 -1.71 3.09"}, "cell 2": {"from_its_crystal_eV": -0.56, "film's_bonds_changed": {"broken": {"C–H": 1}}, "neighbours_Å": "H 2.37, H 2.62, C 2.81, C 2.98, C 3.36", "guest's_Bader_charge_e": 1.46, "cell's_moment_μB": 0, "atoms_within_3.6_Å_of_the_guest_xyz": "H 1.91 -0.14 1.39; H -0.56 2.50 0.56; C -2.22 -1.71 0.20; C -1.25 -1.34 2.36; C -0.49 2.93 -0.44; C -1.86 -2.13 -1.08; C -1.55 -2.25 1.39; C -1.79 -0.01 2.53; H 0.82 -2.72 1.36; C -3.07 -0.59 0.57; H 2.04 2.44 0.59; H 1.87 0.23 -2.73; C -1.86 -0.28 -2.78; C -2.91 0.19 1.72; H -1.19 -2.97 -1.15; H 3.53 -0.46 -0.35; C -2.88 2.09 -0.44"}}}, "+1": {"mean_from_its_crystal_eV": {"r²SCAN": -0.12, "r²SCAN+rVV10": -0.42, "PBEsol": 0.07}, "mean_from_the_free_atom_eV": {"r²SCAN": -2.13, "r²SCAN+rVV10": -2.61, "PBEsol": -2.05, "HSE06": -1.45, "DD-PBE0": -1.46}, "r²SCAN_lowest_sites": {"cell 1": {"from_its_crystal_eV": 0.07, "charge_correction_in_that_eV": 0.65, "film's_bonds_changed": {"broken": {"C–H": 1}, "made": {"C–H": 1}}, "neighbours_Å": "H 2.75, C 2.77, C 2.82, H 2.84, H 2.96, H 3.02", "guest's_Bader_charge_e": 1.47, "cell's_moment_μB": 1.0, "guest's_Hirshfeld_moment_μB": 0.17, "highest_filled_level": {"over_the_film's_valence_edge_eV": 0.5, "share_on_the_guest": 0.13}, "atoms_within_3.6_Å_of_the_guest_xyz": "H 0.70 -1.77 -1.99; C -2.50 -1.19 0.06; C -1.74 -2.10 -0.69; H -1.09 2.29 -1.28; H -1.03 -2.66 -0.08; C -2.33 -0.98 1.48; H -2.05 1.19 1.77; H -1.59 2.54 0.42; H 1.14 -0.24 -2.79; H 1.03 -0.73 2.79; H 2.37 1.29 -1.56; C 0.60 -1.19 -2.91; C -1.21 3.04 -0.47; H -3.23 -0.57 -0.46; H 1.94 1.43 2.34; C 2.42 1.87 1.46; C -2.66 0.35 2.17; C -0.85 -0.98 -3.21; H 2.98 -0.72 1.83"}, "cell 2": {"from_its_crystal_eV": -0.3, "charge_correction_in_that_eV": 0.66, "film's_bonds_changed": "none", "neighbours_Å": "H 2.76, C 2.77, C 2.77, H 2.83, H 2.98, C 3.11", "guest's_Bader_charge_e": 1.49, "cell's_moment_μB": 1.0, "guest's_Hirshfeld_moment_μB": 0.09, "atoms_within_3.6_Å_of_the_guest_xyz": "H -0.53 2.55 0.92; C -2.32 -1.38 0.61; C -1.99 -1.80 -0.70; H -1.10 1.19 2.32; H 1.75 0.57 -2.35; C -1.61 -1.90 1.75; H -1.31 -2.65 -0.76; H 0.71 -2.43 1.73; C -2.00 0.03 -2.39; C -0.52 3.09 -0.04; C -1.25 -0.99 2.71; C -1.74 0.44 2.84; C -3.20 -0.28 1.02; H 3.43 -0.21 0.06; H 1.08 -1.69 -2.79; C -2.52 -1.33 -2.03; H 1.98 2.74 1.02; C -1.11 0.30 -3.34; H 2.98 -1.95 -0.25"}}}, "+2": {"mean_from_its_crystal_eV": {"r²SCAN": 0.91, "r²SCAN+rVV10": 0.61, "PBEsol": 1.11}, "mean_from_the_free_atom_eV": {"r²SCAN": -1.1, "r²SCAN+rVV10": -1.58, "PBEsol": -1.01, "HSE06": -0.45, "DD-PBE0": -0.48}, "r²SCAN_lowest_sites": {"cell 1": {"from_its_crystal_eV": 1.11, "charge_correction_in_that_eV": 2.19, "film's_bonds_changed": {"broken": {"C–H": 1}, "made": {"C–H": 1}}, "neighbours_Å": "H 2.69, H 2.79, H 2.85, H 2.88, H 2.89, H 2.96, C 3.03, H 3.06, C 3.08, C 3.20", "guest's_Bader_charge_e": 1.63, "cell's_moment_μB": 0, "atoms_within_3.6_Å_of_the_guest_xyz": "H -1.20 2.03 -1.29; H -0.81 -2.65 -0.34; H -1.68 2.26 0.43; H -2.10 0.90 1.76; H 0.67 -2.01 -1.97; H 2.31 0.99 -1.56; C -2.29 -1.30 1.50; H 1.07 -0.50 -2.82; C -1.80 -2.38 -0.73; C -2.59 -1.66 0.09; C -1.29 2.76 -0.47; H 0.97 -1.04 2.78; C 2.36 1.58 1.47; H 1.88 1.13 2.35; C 0.53 -1.45 -2.91; C 0.08 3.36 -0.17; H 0.08 2.78 1.92; C -2.68 0.04 2.15; C 3.28 0.85 0.81; C -0.92 -1.26 -3.21"}, "cell 2": {"from_its_crystal_eV": 0.72, "charge_correction_in_that_eV": 2.16, "film's_bonds_changed": "none", "neighbours_Å": "H 2.72, H 2.86, H 2.88, C 2.94, C 2.95, C 3.14, C 3.25", "guest's_Bader_charge_e": 1.6, "cell's_moment_μB": 0, "atoms_within_3.6_Å_of_the_guest_xyz": "H -0.66 2.45 0.98; H -1.24 1.04 2.36; H 1.64 0.42 -2.32; C -2.43 -1.52 0.65; C -2.13 -1.95 -0.63; C -0.64 2.94 0.00; C -2.10 -0.13 -2.33; H -1.39 -2.74 -0.68; H 0.61 -2.59 1.75; C -1.72 -2.07 1.81; C -1.34 -1.14 2.73; H 3.30 -0.37 0.09; H 1.87 2.57 1.07; C -1.86 0.27 2.88; H 0.97 -1.84 -2.77; C -1.22 0.14 -3.30; H 3.23 1.22 -0.71; C -3.35 -0.44 1.06; H 2.87 -2.12 -0.22; C 0.53 3.53 -0.32"}}}}, "doubts": ["Some of these results are doubtful; see the notes after them."], "notes_on_the_results": {"doubts": ["No lower charge than the stablest was tried.", "At charge 0 in cell 1, the film ends 0.65 eV lower in r²SCAN once the guest is taken out again, and that gain isn't counted.", "At charge +1 in cell 1, the film ends 1.11 eV lower in r²SCAN once the guest is taken out again, and that gain isn't counted.", "At charge +1 in cell 2, the program questions the state or energy in r²SCAN, r²SCAN+rVV10, PBEsol, HSE06 and DD-PBE0 (unconfirmed_state).", "At charge +2 in cell 1, the film ends 1.11 eV lower in r²SCAN once the guest is taken out again, and that gain isn't counted."]}, "run_times": ["the guest's starting places, by geometry alone, 2 runs: 16 to 17 s each on 4 vCPUs (AMD EPYC 9755).", "relaxations with a learned potential, and not DFT, 12 runs (151 atoms): 8 to 51 s each on one shared H100.", "relaxations at each charge, in r²SCAN at the searches' cutoff, in our DFT code, 2 runs (151 atoms): 54 to 75 s each on one H100.", "single points in r²SCAN, then r²SCAN+rVV10, then PBEsol, with the search for lower states, in our DFT code, 8 runs (150 to 151 atoms): 64 to 517 s each on 8 vCPUs (AMD EPYC, AMD EPYC 9755).", "single points in HSE06, then DD-PBE0, with the search for lower states, in our DFT code, 2 runs (150 atoms): 14 s each on one H200.", "relaxations of the film with the guest taken out, in r²SCAN at the searches' cutoff, in our DFT code, 2 runs (150 atoms): 131 to 217 s each on 4 vCPUs (AMD EPYC 9755).", "single points in r²SCAN, with the search for lower states, in our DFT code, 2 runs (150 atoms): 126 to 166 s each on 8 vCPUs (AMD EPYC 9755).", "single points in HSE06, then DD-PBE0, with the search for lower states, in our DFT code, 6 runs (151 atoms): 15 to 47 s each on one H100.", "the free atom in r²SCAN, in our DFT code (1 atoms): 441 s on 8 vCPUs (AMD EPYC).", "the free atom in r²SCAN+rVV10, in our DFT code (1 atoms): 303 s on 8 vCPUs (AMD EPYC).", "the free atom in PBEsol, in our DFT code (1 atoms): 15 s on 8 vCPUs (AMD EPYC).", "the free atom in HSE06, in our DFT code (1 atoms): 33 s on 8 vCPUs (AMD EPYC).", "the free atom in DD-PBE0, in our DFT code (1 atoms): 54 s on 8 vCPUs (AMD EPYC 9755).", "the guest's own crystal, relaxed in r²SCAN, in our DFT code (1 atoms): 53 s on 8 vCPUs (AMD EPYC).", "the guest's own crystal, relaxed in r²SCAN+rVV10, in our DFT code (1 atoms): 241 s on 8 vCPUs (AMD EPYC).", "the guest's own crystal, relaxed in PBEsol, in our DFT code (1 atoms): 17 s on 8 vCPUs (AMD EPYC)."]}